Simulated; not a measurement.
{"material": "amorphous Hf₃₃Al₂₉La₂₅Zr₁₃ oxide", "nominal_atomic_percent": {"Al": 10.62, "Hf": 12.09, "La": 9.16, "O": 63.37, "Zr": 4.76}, "how_its_cells_were_made": "The learned potential PET-MAD-S 1.6 cooled 6 melts of about 101 atoms (starting temperature 4300 to 4500 K) at 95 to 99 K/ps, with its pressure corrected to DFT's, to 45% of their starting temperature, and then to 300 K in a few ps. VASP, in r²SCAN+rVV10 without spin, then relaxed each glass's atoms and volume at 0 K. Springs kept the hot anions from pairing. So fast a quench leaves more disorder than a real glass has, and the composition may really crystallise or unmix.", "cell": "Number 2 of 6. One cell's values scatter about the glass's.", "atoms_in_the_cell": {"Al": 11, "Hf": 12, "La": 9, "O": 64, "Zr": 5}, "structure": {"method": "A learned potential's quench, last relaxed in r²SCAN+rVV10 by our DFT code.", "cubic_cell_side_angstrom": 11.063, "positions_angstrom": {"Al": [[0.3, 8.34, 0.81], [9.12, 9.05, 2.5], [3.42, 6.42, 5.11], [4.7, 0.21, 7.71], [0.58, 1.93, 7.5], [3.22, 7.89, 0.28], [6.48, 7.24, 8.6], [1.41, 4.87, 7.15], [2.06, 5.34, 0.26], [8.25, 10.05, 4.98], [10.88, 6.82, 8.91]], "Hf": [[6.59, 1.47, 10.24], [3.08, 3.85, 2.97], [11.03, 3.7, 1.58], [3.06, 7.81, 8.39], [1.34, 10.31, 9.67], [5.94, 4.35, 9.08], [5.28, 9.08, 6.05], [10.91, 3.09, 4.66], [6.51, 7.18, 3.6], [5.63, 4.24, 1.24], [9.46, 0.28, 10.84], [0.24, 6.26, 3.47]], "La": [[3.05, 9.02, 3.24], [2.94, 2.47, 9.8], [7.9, 1.58, 6.58], [0.06, 8.86, 6.0], [5.96, 1.1, 3.11], [5.67, 9.5, 10.7], [8.5, 6.4, 0.47], [9.03, 5.67, 6.54], [4.51, 3.54, 6.11]], "O": [[4.71, 7.72, 4.34], [4.58, 8.32, 1.29], [9.64, 9.56, 4.07], [4.21, 5.15, 4.05], [4.44, 10.53, 4.7], [9.79, 4.69, 3.09], [6.87, 5.69, 7.89], [0.03, 4.54, 6.11], [6.66, 2.69, 8.29], [4.03, 9.66, 7.6], [8.96, 10.23, 6.61], [4.93, 7.48, 9.3], [8.99, 3.3, 5.21], [6.57, 5.31, 10.75], [1.47, 0.82, 8.51], [6.73, 5.57, 2.34], [1.35, 3.39, 8.11], [1.14, 4.32, 3.66], [1.29, 6.42, 7.98], [6.98, 8.85, 4.76], [0.87, 5.6, 1.54], [10.72, 7.48, 10.51], [6.14, 10.98, 6.78], [5.36, 3.04, 10.65], [7.62, 7.94, 9.81], [6.82, 8.46, 7.39], [9.78, 7.74, 7.82], [1.93, 7.07, 4.27], [2.61, 6.62, 10.28], [1.36, 8.96, 8.18], [4.13, 4.19, 8.47], [3.19, 2.47, 4.45], [6.42, 2.97, 4.83], [3.61, 4.94, 1.12], [7.68, 10.76, 9.64], [10.24, 10.28, 9.31], [7.71, 8.02, 2.22], [3.94, 7.39, 6.59], [7.75, 0.55, 4.46], [9.98, 2.21, 8.01], [10.86, 1.81, 0.16], [1.91, 8.1, 1.4], [7.38, 5.86, 4.81], [2.38, 0.23, 3.03], [7.17, 3.05, 2.09], [9.96, 5.26, 8.86], [3.68, 1.38, 6.87], [1.93, 2.81, 1.54], [0.74, 1.63, 5.77], [2.39, 0.56, 11.0], [3.07, 9.17, 10.12], [9.54, 4.3, 0.35], [1.82, 9.91, 5.18], [10.88, 2.06, 2.87], [4.94, 0.6, 9.38], [4.62, 2.82, 2.26], [6.15, 0.43, 0.81], [0.35, 10.13, 0.53], [8.9, 10.32, 1.32], [1.05, 4.07, 10.59], [10.37, 7.79, 2.15], [8.51, 2.06, 10.34], [2.78, 5.07, 6.12], [10.23, 6.94, 4.98]], "Zr": [[7.72, 4.08, 3.71], [1.26, 0.89, 1.56], [2.72, 0.62, 5.16], [10.26, 3.43, 9.7], [8.55, 9.32, 8.4]]}}, "density": {"method": "The volume that VASP's r²SCAN+rVV10 gave after the learned potential's quench.", "known_error": "It was 4% from the measured density (root mean square) in 45 oxide glasses and dense films.", "g_per_cm3": 6.34}, "thermal_conductivity": {"method": "Calculated by the harmonic theory of Allen and Feldman, in r²SCAN+rVV10 without spin, by our plane-wave PAW DFT code. That relaxed the cell's atoms again at its volume, to 0.003 eV/Å, and found its force constants by perturbation theory, at 500 eV and Γ. They were interpolated to 4×4×4 wavevectors, with the long-ranged forces of the Born charges. A mode's diffusivity sums its couplings to the others by the heat flux, and we gave that sum's delta function a Gaussian's standard deviation of 1.1 meV, which is four spacings of the lower half of the modes. The modes have Bose–Einstein statistics, and the structure is frozen at every temperature. Anharmonicity, the long free paths of sound waves, any electrons' heat and a film's interfaces are left out.", "known_error": "It usually reads low, and it failed its check on films. For about 55 bulk oxide glasses at room temperature, it gave a median 0.8 of the measured value, and 0.65 to 1.1 for eight in ten. About a quarter of those were measured as diffusivities, which we multiplied by our own heat capacities. For 19 oxide and nitride films the median was 0.8 too, but that range was 0.5 to 1.6, and it predicted the changes between one laboratory's films no better than assuming none. In–Zn and In–Ga–Zn oxides read 0.45 to 0.75, and no oxide of Hf or Zr could be checked. Other temperatures are nearly unchecked, and the cold values can be much lower still, as Si₃N₄'s was at 100 K.", "at_300_k_w_per_m_k": 0.776, "along_x_y_and_z_at_300_k_w_per_m_k": [0.734, 0.803, 0.791], "by_temperature_w_per_m_k": {"100 K": 0.375, "150 K": 0.525, "200 K": 0.637, "250 K": 0.718, "300 K": 0.776, "400 K": 0.849, "500 K": 0.89, "600 K": 0.915}}, "dielectric_response": {"method": "Perturbation theory in r²SCAN+rVV10 by our DFT code, on a shifted 2×2×2 mesh, with the ions' part from the harmonic modes at Γ. One soft mode can dominate that part in a cell.", "known_error": "These weren't themselves checked against measurements. In 356 oxide cells both constants were a median 2% above those of a method in VASP, whose static constant erred by about 25% against measured oxides. That one was 1.6 to 1.8 times too high for five of nine films with much La or Zr, and only 0.4 to 0.6 of the four highest measured constants, those of Nb₂O₅, SrTa₂O₆, LaLuO₃ and a bismuth borate.", "electronic_dielectric_constant": 3.86, "static_dielectric_constant": 17.0, "mean_born_charges_e": {"Al": 2.82, "Hf": 4.67, "La": 4.19, "O": -2.34, "Zr": 4.97}}, "run_times": ["r²SCAN+rVV10 relaxation, perturbation theory with a field and Allen–Feldman sums in our DFT code (101 atoms): 656 s on 16 vCPUs (AMD EPYC)."]}